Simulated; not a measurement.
{"formula": "MnNiCu2", "space_group": "I4/mmm", "property": "electric field gradients and quadrupole couplings", "method": {"name": "r²SCAN", "program": "our DFT code", "known_error": "In our tests on 74 crystals, none a known magnet or with a U, 83 quadrupole couplings lay typically 10% from the measured ones, but small ones can be far off, and in four salts with nearly degenerate d orbitals Fe's Mössbauer splittings were mostly 1.6 to 3 times too large."}, "notes": ["The gradients are for atoms at rest. Vzz is the tensor's principal value of largest size. A coupling is the size of eQVzz/h, for the isotope's tabulated quadrupole moment Q (Stone, IAEA, INDC(NDS)-0833, 2021).", "The gradient at Ni is less sure than the known error says. In our repeats of gradients over 0.3 × 10²¹ V/m² that passed our other checks, our DFT code's and VASP's sizes differed by over a quarter at 17 of 48 sites of Ni and 12 of 44 of Ir, against 4% of all others.", "The gradients are those of the magnetic state, whose order, uneven filling of the orbitals or slight distortion can give a site a gradient or an asymmetry that the structure's symmetry forbids. Where it makes a site's atoms differ, the largest is given. An NQR line leaves out the hyperfine field of that order, which would split it.", "The remaining notes are on the crystal's structure and ground state.", "r²SCAN can give a metal moments that are too large, or that the real one lacks, and can choose the wrong order."], "caution": "Some of these results are doubtful; see the notes after them.", "values": {"sites": {"Mn": {"Vzz_1e21_V_per_m2": 0.92, "asymmetry": 0.0, "isotope": "55Mn", "quadrupole_coupling_size_MHz": 7.31, "highest_NQR_line_MHz": 2.19}, "Ni": {"Vzz_1e21_V_per_m2": -4.09, "asymmetry": 0.0, "isotope": "61Ni", "quadrupole_coupling_size_MHz": 16.0, "highest_NQR_line_MHz": 8.01}, "Cu": {"Vzz_1e21_V_per_m2": -1.25, "asymmetry": 0.0, "Vzz_axis": "along c", "isotope": "63Cu", "quadrupole_coupling_size_MHz": 6.63, "highest_NQR_line_MHz": 3.31}}}, "structure": {"cell": {"a": 3.545, "c": 7.512}, "sites": [["Mn", "2a", 0, 0, 0], ["Ni", "2b", 0, 0, 0.5], ["Cu", "4d", 0, 0.5, 0.25]], "relaxed_in": "r²SCAN", "starting_structure": "a calculated one from the Alexandria database"}, "ground_state": {"method": "r²SCAN", "program": "our DFT code", "energy_above_hull_meV_per_atom": 64, "magnetic_order": "ferromagnetic"}, "notes_on_the_results": {"notes": ["By Löwdin's projections, Cu's d orbitals hold 9.75 electrons, and dxy + dx²−y² − (dxz + dyz)/2 − dz² is +0.01, with z along the axis of Vzz. These counts move charge from anions to cations, so they compare only between sites with like neighbours, and to about 0.03 electron. A positive imbalance makes Vzz more positive, but uneven p orbitals, which aren't counted, often outweigh it.", "At Mn and Ni, a coarser mesh of k-points may change the gradient by up to a quarter, or by 0.04 × 10²¹ V/m² where it is small."]}, "run_times": {"this_property": ["Our DFT code, r²SCAN single point with electric field gradients, 2 runs (4 atoms, spin-polarised): 55 s (8,192 k-points) and 71 s (21,296 k-points) on 16 vCPUs (Intel Xeon).", "Our DFT code, r²SCAN single point (4 atoms, 4,500 k-points, spin-polarised): 39 s on 4 vCPUs (AMD EPYC).", "Together these used 36 vCPU-minutes."]}}